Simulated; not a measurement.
{"formula": "Ca5Bi6O8Cl12", "space_group": "Immm", "property": "Bader charges", "method": {"name": "r²SCAN, with Bader's analysis of the density", "program": "our DFT code", "known_error": "In our tests on over 100 crystals, our DFT code's and VASP's mean charges of an element differed by 0.01 e in the median, and by about 0.3 e at most, in perchlorates, where our DFT code's match a calculation with all the electrons."}, "notes": ["Sites are numbered by element in the order of the structure's list, and are given only where an element's atoms differ by 0.05 e or more.", "A Bader charge is not an oxidation state: in a salt it's usually smaller, and in an alloy it also counts how the atoms share the space.", "Our own script averages the atoms' charges, and gives any maximum of the density on a bond between two like atoms of a non-metal or metalloid to those atoms.", "The values leave out spin–orbit coupling.", "The remaining notes are on the crystal's structure and ground state.", "The gap in r²SCAN is typically 20 to 30% too narrow, by our tests.", "With spin–orbit coupling a gap in r²SCAN is usually too narrow, so it needn't be nearer the real one than the gap without."], "caution": "The crystal's structure or ground state is in some doubt; see the notes after the results.", "values": {"mean_charges_e": {"Ca": 1.61, "Bi": 1.92, "O": -1.27, "Cl": -0.79}, "charges_of_unlike_sites_e": {"Cl1": -0.83, "Cl2": -0.78, "Cl3": -0.8, "Cl4": -0.81, "Cl5": -0.73, "Cl6": -0.79}, "mean_basin_volumes_Å3": {"Ca": 13.0, "Bi": 19.7, "O": 12.7, "Cl": 31.9}}, "structure": {"cell": {"a": 5.526, "b": 11.094, "c": 21.864}, "sites": [["Ca", "2a", 0, 0, 0], ["Ca", "4h", 0, 0.2317, 0.5], ["Ca", "4j", 0.5, 0, 0.1914], ["Bi", "4i", 0, 0, 0.3022], ["Bi", "8l", 0, 0.2565, 0.1965], ["O", "16o", 0.2428, 0.1279, 0.2496], ["Cl", "2b", 0, 0.5, 0.5], ["Cl", "2c", 0.5, 0.5, 0], ["Cl", "4g", 0, 0.2407, 0], ["Cl", "4i", 0, 0, 0.125], ["Cl", "4j", 0.5, 0, 0.3703], ["Cl", "8l", 0, 0.2695, 0.3772]], "relaxed_in": "r²SCAN", "starting_structure": "a calculated one from the Materials Project"}, "ground_state": {"method": "r²SCAN", "program": "our DFT code", "energy_above_hull_meV_per_atom": 0, "magnetic_order": "none"}, "notes_on_the_results": {"notes": ["The remaining notes are on the crystal's structure and ground state.", "The ground state's band edges weren't searched for again with spin–orbit coupling, so its gap with that may be too wide."]}, "run_times": {"this_property": ["Our DFT code, r²SCAN single point with Bader charges (31 atoms, 64 k-points): 23 s on 16 vCPUs (Intel Xeon)."]}}